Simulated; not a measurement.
{"series": "Wet etching by water, with 3 further water molecules: Ge–SiH₃, with SiH₃ or OSiH₃ on the centre", "what_changes": "the number of OSiH₃ groups on the centre", "about": "These values are gathered from the members' own records, and the series may have further members that aren't given here. A pair of members is compared in the methods that have both. The methods disagree on it if two put it in opposite orders, each by more than any stated margin, and it's otherwise too close to tell if one is within that margin. Signs are counted likewise. A percentage is null where the mean size is within the margin. Agreement between methods doesn't show that they're right.", "quantities": [{"quantity": "the free-energy barrier at 25 °C, in kJ/mol, as the largest rise from the separate reactants, their complex or an intermediate", "methods_and_checks": ["Each cluster is a free molecule, whose name gives the bond that breaks after a dash, or as atoms 1 and 2 of its SMILES, and one step's rate isn't a film's etch rate. The functionals' values are def2-TZVPD single points by PySCF 2.15.1, in SMD water unless another continuum is named, on B3LYP-D4's structures, which a learned potential proposed, and with B3LYP-D4's vibrations. Any CCSD(T) is Psi4 1.11's DLPNO, with MP2's correction to the basis limit and ωB97M-V's solvation. The separate reactants are the cluster alone, and the etchant with its waters, each at 1 mol/L but for water, which is pure. Every method's barrier is along the path whose top is the lowest found by ωB97M-V, though it may start from a minimum beside that path, and every method's highest free energy is on that same path, which needn't be the lowest by the other methods. These calculations missed their check against measurements. ωB97M-V's barriers are 13 kJ/mol (17%) off on average for molecules in water, and order 49 of 53 clearly different pairs rightly, but its differences are about as far off as the measured ones are large. Against films' etch rates it's 27 kJ/mol (30%) off for Si, Ge and their compounds, and 44 (54%) too low for metals' oxides. It orders only 24 of 35 clear pairs of films rightly, and wrongly makes nitride faster than silica in dilute HF, and Ge slower than Si in H₂O₂."], "members": [{"member": "Ge(SiH₃)₃–SiH₃", "note": "Direct.", "ωB97M-V": 210.8, "PBE0-D3(BJ)": 214.1, "r²SCAN-D4": 215.5, "LC-ωPBE-D3(BJ)": 224.2, "ωB97M-V in C-PCM": 224.1}, {"member": "Ge(OSiH₃)(SiH₃)₂–SiH₃", "note": "Direct.", "ωB97M-V": 165.1, "PBE0-D3(BJ)": 160.6, "r²SCAN-D4": 157.6, "LC-ωPBE-D3(BJ)": 173.3, "ωB97M-V in C-PCM": 171.8}, {"member": "Ge(OSiH₃)₂(SiH₃)–SiH₃", "note": "Direct.", "ωB97M-V": 157.9, "PBE0-D3(BJ)": 150.5, "r²SCAN-D4": 149.2, "LC-ωPBE-D3(BJ)": 166.0, "ωB97M-V in C-PCM": 171.1}, {"member": "Ge(OSiH₃)₃–SiH₃", "note": "Direct.", "ωB97M-V": 183.6, "PBE0-D3(BJ)": 172.7, "r²SCAN-D4": 168.2, "LC-ωPBE-D3(BJ)": 187.8, "ωB97M-V in C-PCM": 192.7}], "agreement": {"margin": 4.0, "all methods": {"on_each_member's_sign": {"agree": 4, "disagree": 0}, "on_each_pair's_order": {"agree": 5, "disagree": 0, "too_close_to_tell": 1}}, "PBE0-D3(BJ) against ωB97M-V": {"on_each_member's_sign": {"agree": 4, "disagree": 0}, "on_each_pair's_order": {"agree": 6, "disagree": 0}, "mean_difference": -4.88, "mean_absolute_difference_as_percent_of_the_mean_size": 3.6, "mean_absolute_difference_in_changes_between_members_as_percent_of_their_mean_size": 25.7}, "r²SCAN-D4 against ωB97M-V": {"on_each_member's_sign": {"agree": 4, "disagree": 0}, "on_each_pair's_order": {"agree": 6, "disagree": 0}, "mean_difference": -6.73, "mean_absolute_difference_as_percent_of_the_mean_size": 5.1, "mean_absolute_difference_in_changes_between_members_as_percent_of_their_mean_size": 34.7}, "LC-ωPBE-D3(BJ) against ωB97M-V": {"on_each_member's_sign": {"agree": 4, "disagree": 0}, "on_each_pair's_order": {"agree": 6, "disagree": 0}, "mean_difference": 8.48, "mean_absolute_difference_as_percent_of_the_mean_size": 4.7, "mean_absolute_difference_in_changes_between_members_as_percent_of_their_mean_size": 15.6}, "ωB97M-V in C-PCM against ωB97M-V": {"on_each_member's_sign": {"agree": 4, "disagree": 0}, "on_each_pair's_order": {"agree": 5, "disagree": 0, "too_close_to_tell": 1}, "mean_difference": 10.6, "mean_absolute_difference_as_percent_of_the_mean_size": 5.9, "mean_absolute_difference_in_changes_between_members_as_percent_of_their_mean_size": 13.5}}}, {"quantity": "the path's highest free energy above the separate reactants at 25 °C, in kJ/mol", "methods_and_checks": ["Each cluster is a free molecule, whose name gives the bond that breaks after a dash, or as atoms 1 and 2 of its SMILES, and one step's rate isn't a film's etch rate. The functionals' values are def2-TZVPD single points by PySCF 2.15.1, in SMD water unless another continuum is named, on B3LYP-D4's structures, which a learned potential proposed, and with B3LYP-D4's vibrations. Any CCSD(T) is Psi4 1.11's DLPNO, with MP2's correction to the basis limit and ωB97M-V's solvation. The separate reactants are the cluster alone, and the etchant with its waters, each at 1 mol/L but for water, which is pure. Every method's barrier is along the path whose top is the lowest found by ωB97M-V, though it may start from a minimum beside that path, and every method's highest free energy is on that same path, which needn't be the lowest by the other methods. These calculations missed their check against measurements. ωB97M-V's barriers are 13 kJ/mol (17%) off on average for molecules in water, and order 49 of 53 clearly different pairs rightly, but its differences are about as far off as the measured ones are large. Against films' etch rates it's 27 kJ/mol (30%) off for Si, Ge and their compounds, and 44 (54%) too low for metals' oxides. It orders only 24 of 35 clear pairs of films rightly, and wrongly makes nitride faster than silica in dilute HF, and Ge slower than Si in H₂O₂."], "members": [{"member": "Ge(SiH₃)₃–SiH₃", "ωB97M-V": 210.8, "PBE0-D3(BJ)": 214.1, "r²SCAN-D4": 215.5, "LC-ωPBE-D3(BJ)": 224.2, "ωB97M-V in C-PCM": 224.1}, {"member": "Ge(OSiH₃)(SiH₃)₂–SiH₃", "ωB97M-V": 165.1, "PBE0-D3(BJ)": 160.6, "r²SCAN-D4": 157.6, "LC-ωPBE-D3(BJ)": 173.3, "ωB97M-V in C-PCM": 171.8}, {"member": "Ge(OSiH₃)₂(SiH₃)–SiH₃", "ωB97M-V": 157.9, "PBE0-D3(BJ)": 150.5, "r²SCAN-D4": 149.2, "LC-ωPBE-D3(BJ)": 166.0, "ωB97M-V in C-PCM": 171.1}, {"member": "Ge(OSiH₃)₃–SiH₃", "ωB97M-V": 183.6, "PBE0-D3(BJ)": 172.7, "r²SCAN-D4": 168.2, "LC-ωPBE-D3(BJ)": 187.8, "ωB97M-V in C-PCM": 192.7}], "agreement": {"margin": 4.0, "all methods": {"on_each_member's_sign": {"agree": 4, "disagree": 0}, "on_each_pair's_order": {"agree": 5, "disagree": 0, "too_close_to_tell": 1}}, "PBE0-D3(BJ) against ωB97M-V": {"on_each_member's_sign": {"agree": 4, "disagree": 0}, "on_each_pair's_order": {"agree": 6, "disagree": 0}, "mean_difference": -4.88, "mean_absolute_difference_as_percent_of_the_mean_size": 3.6, "mean_absolute_difference_in_changes_between_members_as_percent_of_their_mean_size": 25.7}, "r²SCAN-D4 against ωB97M-V": {"on_each_member's_sign": {"agree": 4, "disagree": 0}, "on_each_pair's_order": {"agree": 6, "disagree": 0}, "mean_difference": -6.73, "mean_absolute_difference_as_percent_of_the_mean_size": 5.1, "mean_absolute_difference_in_changes_between_members_as_percent_of_their_mean_size": 34.7}, "LC-ωPBE-D3(BJ) against ωB97M-V": {"on_each_member's_sign": {"agree": 4, "disagree": 0}, "on_each_pair's_order": {"agree": 6, "disagree": 0}, "mean_difference": 8.48, "mean_absolute_difference_as_percent_of_the_mean_size": 4.7, "mean_absolute_difference_in_changes_between_members_as_percent_of_their_mean_size": 15.6}, "ωB97M-V in C-PCM against ωB97M-V": {"on_each_member's_sign": {"agree": 4, "disagree": 0}, "on_each_pair's_order": {"agree": 5, "disagree": 0, "too_close_to_tell": 1}, "mean_difference": 10.6, "mean_absolute_difference_as_percent_of_the_mean_size": 5.9, "mean_absolute_difference_in_changes_between_members_as_percent_of_their_mean_size": 13.5}}}, {"quantity": "the free energy of the whole reaction with the neutral reagent, between separate molecules with no explicit water at 25 °C, in kJ/mol", "methods_and_checks": ["Each cluster is a free molecule, whose name gives the bond that breaks after a dash, or as atoms 1 and 2 of its SMILES, and one step's rate isn't a film's etch rate. The functionals' values are def2-TZVPD single points by PySCF 2.15.1, in SMD water unless another continuum is named, on B3LYP-D4's structures, which a learned potential proposed, and with B3LYP-D4's vibrations. Any CCSD(T) is Psi4 1.11's DLPNO, with MP2's correction to the basis limit and ωB97M-V's solvation. The separate reactants are the cluster alone, and the etchant with its waters, each at 1 mol/L but for water, which is pure.", "Against eight measured equilibria, ωB97M-V's net reactions are 28 kJ/mol (109%) too favourable for the four in which HF replaces a borate's OH, and 6 (47%) off on average for the rest."], "members": [{"member": "Ge(SiH₃)₃–SiH₃", "ωB97M-V": 16.4, "PBE0-D3(BJ)": 32.1, "r²SCAN-D4": 20.3, "LC-ωPBE-D3(BJ)": 28.1, "CCSD(T)": 25.6, "ωB97M-V in C-PCM": 15.9}, {"member": "Ge(OSiH₃)(SiH₃)₂–SiH₃", "ωB97M-V": -24.8, "PBE0-D3(BJ)": -7.5, "r²SCAN-D4": -21.0, "LC-ωPBE-D3(BJ)": -13.6, "CCSD(T)": -17.3, "ωB97M-V in C-PCM": -26.1}, {"member": "Ge(OSiH₃)₂(SiH₃)–SiH₃", "ωB97M-V": -41.9, "PBE0-D3(BJ)": -25.9, "r²SCAN-D4": -39.8, "LC-ωPBE-D3(BJ)": -32.3, "CCSD(T)": -37.1, "ωB97M-V in C-PCM": -44.2}, {"member": "Ge(OSiH₃)₃–SiH₃", "ωB97M-V": -22.0, "PBE0-D3(BJ)": -9.8, "r²SCAN-D4": -21.6, "LC-ωPBE-D3(BJ)": -16.3, "CCSD(T)": -18.7, "ωB97M-V in C-PCM": -25.8}], "agreement": {"margin": 4.0, "all methods": {"on_each_member's_sign": {"agree": 4, "disagree": 0}, "on_each_pair's_order": {"agree": 5, "disagree": 0, "too_close_to_tell": 1}}, "PBE0-D3(BJ) against ωB97M-V": {"on_each_member's_sign": {"agree": 4, "disagree": 0}, "on_each_pair's_order": {"agree": 5, "disagree": 0, "too_close_to_tell": 1}, "mean_difference": 15.3, "mean_absolute_difference_as_percent_of_the_mean_size": 58.2, "mean_absolute_difference_in_changes_between_members_as_percent_of_their_mean_size": 8.8}, "r²SCAN-D4 against ωB97M-V": {"on_each_member's_sign": {"agree": 4, "disagree": 0}, "on_each_pair's_order": {"agree": 5, "disagree": 0, "too_close_to_tell": 1}, "mean_difference": 2.55, "mean_absolute_difference_as_percent_of_the_mean_size": 9.7, "mean_absolute_difference_in_changes_between_members_as_percent_of_their_mean_size": 6.9}, "LC-ωPBE-D3(BJ) against ωB97M-V": {"on_each_member's_sign": {"agree": 4, "disagree": 0}, "on_each_pair's_order": {"agree": 5, "disagree": 0, "too_close_to_tell": 1}, "mean_difference": 9.55, "mean_absolute_difference_as_percent_of_the_mean_size": 36.3, "mean_absolute_difference_in_changes_between_members_as_percent_of_their_mean_size": 11.0}, "CCSD(T) against ωB97M-V": {"on_each_member's_sign": {"agree": 4, "disagree": 0}, "on_each_pair's_order": {"agree": 5, "disagree": 0, "too_close_to_tell": 1}, "mean_difference": 6.2, "mean_absolute_difference_as_percent_of_the_mean_size": 23.6, "mean_absolute_difference_in_changes_between_members_as_percent_of_their_mean_size": 11.5}, "ωB97M-V in C-PCM against ωB97M-V": {"on_each_member's_sign": {"agree": 4, "disagree": 0}, "on_each_pair's_order": {"agree": 5, "disagree": 0, "too_close_to_tell": 1}, "mean_difference": -1.98, "mean_absolute_difference_as_percent_of_the_mean_size": 7.5, "mean_absolute_difference_in_changes_between_members_as_percent_of_their_mean_size": 6.1}}}]}